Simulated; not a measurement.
{"formula": "Cu2CdGeTe2S2", "space_group": "C2", "property": "point defect", "of": {"defect": "Cd vacancy"}, "method": {"name": "r²SCAN supercell at one k-point, searched from several starting structures in PBEsol, corrected for its size, and set against HSE06's band edges", "program": "VASP 6.6.1, with our DFT code for the band edges and the permittivity, and pydefect 0.10.1 for the correction"}, "notes": ["Charges from +2 to −2 were calculated, in a supercell of 48 atoms whose images lie 10.8 Å apart. There, at one mean-value k-point, away from Γ, VASP relaxed 17 defect structures with PBEsol, and then, with r²SCAN, the best at each charge that the defect held. A relaxation stops, often at its first step in the second functional, once it is predicted to gain under 4 meV more in the first or 8 meV in the second, and that gain is counted. One that runs out of steps may have up to 50 meV left. The size correction (after Kumagai and Oba) uses a static permittivity of 12.1 to 13.6 by axis, from our DFT code's perturbation theory with r²SCAN. That functional gives this crystal a direct gap of only 0.41 eV, so the permittivity is a rough one, from a coarse k-mesh that avoids the points of high symmetry.", "At a charge of 0 or above, the vacancy's holes can bond the anions around it in many ways. So further starting structures brought those anions together, or moved one towards the empty site. The most promising new structures, if any, were also relaxed in r²SCAN, and count where it finds them clearly lower. A still lower one isn't ruled out.", "The remaining notes are on the crystal's structure and ground state.", "r²SCAN puts Cu's and Ag's filled d levels too high, so such a compound's gap is typically 0.6 to 1.1 eV too narrow, and can close."], "caution": "Some of these results are doubtful; see the notes after them.", "structure": {"cell": {"a": 12.505, "b": 5.831, "c": 5.839, "beta": 116.08}, "sites": [["Cu", "4c", 0.2502, 0, 0.3031], ["Cd", "2a", 0, 0.479, 0], ["Ge", "2b", 0, 0.0397, 0.5], ["Te", "4c", 0.142, 0.7794, 0.8721], ["S", "4c", 0.1306, 0.2427, 0.3984]], "relaxed_in": "r²SCAN", "starting_structure": "a calculated one from the Open Quantum Materials Database"}, "values": {"host_band_gap_eV": 1.04, "stable_charges": [0, -1, -2], "transition_levels": [{"charges": "0/-1", "above_valence_band_eV": 0.07, "below_conduction_band_eV": 0.97}, {"charges": "-1/-2", "above_valence_band_eV": 0.14, "below_conduction_band_eV": 0.9, "kind": "shallow acceptor"}], "formation_energy_with_fermi_level_at_valence_band_top_eV": {"0": 1.59, "-1": 1.67, "-2": 1.81}, "formation_energy_with_fermi_level_in_mid_gap_eV": 0.76, "growth_for_these_energies": {"favours_the_defect": "most", "chemical_potentials_from_elements_at_0_K_eV": {"Cd": -1.12}, "in_equilibrium_with": ["the phases into which the crystal would decompose, in its place", "solid CdTe from the Materials Project", "solid GeTe from Alexandria", "solid Ge₄Te₉ (structure by analogy)"]}, "opposite_growth": {"chemical_potentials_from_elements_at_0_K_eV": {"Cd": -1.0}, "in_equilibrium_with": ["the phases into which the crystal would decompose, in its place", "elemental Ge", "solid CdTe from the Materials Project", "solid GeTe from Alexandria"], "adds_to_formation_energy_eV": 0.11}}, "ground_state": {"method": "r²SCAN", "program": "our DFT code", "energy_above_hull_meV_per_atom": 41, "magnetic_order": "none"}, "notes_on_the_results": {"notes": ["Aligned by the mean electrostatic potential, HSE06's valence-band top lies 0.51 eV below r²SCAN's, and its conduction-band bottom 0.12 eV above r²SCAN's, whose gap is 0.41 eV with the supercell's settings. These values leave out spin–orbit coupling, which narrows the ground state's gap by 0.05 eV. Unless it is said below, a deep level stays put while those edges move, so its depth changes by that edge's shift.", "The level (−1/−2) is shallow: no deeper state of its hole was found by a search that began in PBEsol, and a hydrogen-like model with a calculated band mass of 0.45 free-electron masses binds it by roughly 0.14 eV. At a charge of 0 the hole has a wide orbital made of the band's own states, so that hole's energy is counted from the valence-band top, and moves with it from r²SCAN to HSE06.", "At a charge of −2, its 2 nearest S (at first 2.58 Å away) move about 0.05 Å inwards, and its 2 nearest Te (at first 2.82 Å away) move about 0.25 Å inwards. At a charge of 0, its 2 nearest S (at first 2.58 Å away) move about 0.05 Å inwards, and its 2 nearest Te (at first 2.82 Å away) move about 0.45 Å inwards.", "These energies put the crystal 41 meV per atom above its competing phases of other formulas, so it is taken as level with them, which narrows the chemical potentials' range or fixes them.", "With the Fermi level less than 0.14 eV below the conduction-band bottom its energy is below zero, so it would form until it had pushed the Fermi level back."], "on_the_method": {"known_error": "This sort of defect wasn't checked systematically, but donors' levels deeper than 0.1 eV were 0.4 eV from measured ones on average, and anion vacancies' 0.6 eV; formation energies were 0.5 eV off for Schottky and Frenkel pairs, nearly all in halides, and a like calculation of neutral oxygen vacancies was 0.8 eV off."}}, "run_times": {"this_property": ["Our DFT code, r²SCAN single point (8 atoms, 48 k-points): 9 s on 4 vCPUs (AMD EPYC).", "Our DFT code, HSE06 single point with band energies (8 atoms, 75 k-points, bands at 1 k-point): 76 s on 16 vCPUs (AMD EPYC).", "Our DFT code, r²SCAN single point with band energies (8 atoms, 5×5×5 k-mesh, bands at 4 k-points): 16 s on 4 vCPUs (AMD EPYC).", "Our DFT code, r²SCAN DFPT permittivity and Born charges with their ground state (8 atoms, 48 k-points): 2.9 min on 16 vCPUs (AMD EPYC).", "Our DFT code, r²SCAN DFPT Γ-point phonons with their ground state (8 atoms, 48 k-points): 14 min on 16 vCPUs (AMD EPYC).", "pydefect, finite-size charge corrections, 11 runs: 2 to 4 s each on 4 vCPUs (AMD EPYC), summing to 30 s.", "Its runs, timed or not, include those on the perfect crystal, and any on an element, but not those behind its hull of competing phases."]}}